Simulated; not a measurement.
{"formula": "Ca2AuBi", "space_group": "Fm-3m", "property": "dielectric response", "method": {"name": "r²SCAN perturbation theory for the field, and r²SCAN+rVV10 finite displacements for the vibrations, at 0 K", "program": "dft", "known_error": "In our tests against measurements, in r²SCAN, electronic permittivities were typically 5% off (81 crystals)."}, "notes": ["The remaining notes are on the crystal's structure and ground state.", "The ground state's two gaps alone don't show whether spin–orbit coupling has inverted the bands.", "Without spin–orbit coupling, the gap in r²SCAN+rVV10 of a compound of Pb, Bi or Po can be far wider than the real one, as it is in PbTe and Bi₂Te₃.", "With spin–orbit coupling a gap in r²SCAN+rVV10 is usually too narrow, unless the bands are inverted, so it needn't be nearer the real one than the gap without."], "caution": "Some of these results are doubtful; see the notes after them.", "structure": {"cell": {"a": 7.528}, "sites": [["Ca", "8c", 0.25, 0.25, 0.25], ["Au", "4a", 0, 0, 0], ["Bi", "4b", 0.5, 0.5, 0.5]], "relaxed_in": "r²SCAN+rVV10", "starting_structure": "a calculated one from the Open Quantum Materials Database"}, "values": {"static_permittivity": null, "electronic_permittivity": null, "ionic_permittivity": null, "refractive_index": null, "principal_refractive_indices": null, "birefringence": null, "reflectance_below_the_gap": null, "electronic_polarisability_Å3_per_formula_unit": null, "static_permittivity_tensor": null, "electronic_permittivity_tensor": null, "born_charges_e": null, "infrared_active_frequencies_cm-1": null, "permittivity_that_each_adds": null, "other_optical_frequencies_cm-1": null, "highest_polar_longitudinal_frequency_cm-1": null}, "ground_state": {"method": "r²SCAN+rVV10", "program": "dft", "energy_above_hull_meV_per_atom": 41, "magnetic_order": "none"}, "notes_on_the_results": {"notes": ["The numbers that follow are only as calculated, and are too unsure to count as results. In r²SCAN+rVV10 the least direct gap is only 0.20 eV, under our limit of 0.3 eV, below which the response to a field may not be converged.", "Electronic permittivity ε∞, with the ions held: 38.93. Well below the gap and above the vibrations, the mean gives a refractive index of 6.239. The least direct gap is only 0.20 eV in r²SCAN+rVV10, whose gaps are usually too narrow, and spin–orbit coupling is left out, so the electronic permittivity and the figures that follow from it may be far off.", "Born charges in e, as means over directions: Ca +2.97, Au −0.70, Bi −5.24.", "Static permittivity, with the ions free and the cell held: 53.2. Of the 14.3 that the ions add to the mean permittivity, 14.3 comes from the vibration at 136 cm⁻¹ (kinetic energy 77% Ca and 23% Bi). The polar vibrations' mean frequency, weighted by what each adds and taken over inverse squares, is 136 cm⁻¹.", "Optical vibrations at Γ, without the longitudinal shift, in cm⁻¹: 38* (×3), 136* (×3), 178 (×3). Those marked * are infrared-active. The lowest optical vibration's kinetic energy is 59% Au and 34% Bi, and the highest one's 100% Ca. With the field that a long polar wave brings, the polar vibrations reach 159 cm⁻¹ at most, so the highest frequency is still the 178 of one that isn't polar.", "Spin–orbit coupling more than halves the gap in r²SCAN+rVV10, so these values, which leave it out, may be far off.", "The remaining notes are on the crystal's structure and ground state.", "Another structure of this formula, one from our own calculations in space group P2_1/m, lies 31 meV per atom below the crystal."]}, "run_times": {"this_property": ["r²SCAN+rVV10 finite-difference Γ-point phonons with their ground state (4 atoms, 7×7×7 k-mesh): 13 s on 16 vCPUs (AMD EPYC).", "r²SCAN DFPT permittivity and Born charges with their ground state (4 atoms, 7×7×7 k-mesh, 11×11×11 k-mesh for the density and further k-points of its own for the field's response): 2.0 min on 4 vCPUs (AMD EPYC).", "Together these used 11 vCPU-minutes."]}}